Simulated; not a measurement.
{"formula": "MgBeSn2P4", "space_group": "I-4", "property": "large polarons", "method": {"name": "r²SCAN, by Fröhlich's model and Feynman's solution of it, from the band masses, the Born charges and the vibrations at Γ", "program": "dft", "known_error": "In our tests on six simple semiconductors and halides, the electrons' coupling lay within 20% of the value that follows from measurements in five (listed by Devreese, arXiv:cond-mat/0004497) and was half of it in CuCl (whose measured phonon we took from memory), and holes, edges of d or f bands and compounds of Pb, Bi or Po weren't tested."}, "notes": ["Spin–orbit coupling is left out. Where an edge is made of the levels of Sn, other than s levels, it can change that carrier's mass severalfold, and the other values change with the mass.", "Masses are in electron masses, at the polar phonons' energy from each band edge, and α is the Fröhlich coupling. The model leaves out short-range forces, which can trap a carrier whatever its α.", "Here k is in the reciprocal vectors of the cell that is given.", "The remaining notes are on the crystal's structure and ground state.", "The gap in r²SCAN is typically 20 to 30% too narrow, by our tests."], "caution": "Some of these results are doubtful; see the notes after them.", "structure": {"cell": {"a": 5.613, "c": 11.34}, "sites": [["Mg", "2a", 0, 0, 0], ["Be", "2c", 0, 0.5, 0.25], ["Sn", "2b", 0, 0, 0.5], ["Sn", "2d", 0, 0.5, 0.75], ["P", "8g", 0.2251, 0.2739, 0.1346]], "relaxed_in": "r²SCAN", "starting_structure": "a calculated one from the Open Quantum Materials Database"}, "values": {"electron_frohlich_coupling": 0.209, "electron_polaron_binding_meV": 9.2, "electron_polaron_mass_m_e": 0.28, "hole_frohlich_coupling": 0.272, "hole_polaron_binding_meV": 12, "hole_polaron_mass_m_e": 0.44, "mean_longitudinal_polar_phonon_meV": 44}, "ground_state": {"method": "r²SCAN", "program": "dft", "energy_above_hull_meV_per_atom": 30, "magnetic_order": "none"}, "notes_on_the_results": {"notes": ["ε∞ is 9.18 and ε₀ is 11.5, and 1/ε∞ − 1/ε₀, as a mean over directions, is 0.0218. The longitudinal polar modes that screen most lie between 20 and 65 meV. One mean stands for them only roughly.", "Electrons, at the zone-boundary point k = (0.5, 0.5, 0): the conductivity mass is 0.27, and α uses ⟨√m⟩² = 0.28. Summed over the polar modes, α is 0.21, and with a mean phonon of 44 meV the length √(ħ/2mω) is 17.5 Å. The polaron is bound by 9.2 meV, and its mass is 0.28. Another valley at Γ, 0.06 eV further from the gap, is left out.", "Holes, at Γ: the conductivity mass is 0.42, and α uses ⟨√m⟩² = 0.48, over 2 bands. Summed over the polar modes, α is 0.27, and with a mean phonon of 44 meV the length √(ħ/2mω) is 13.4 Å. The polaron is bound by 12.0 meV, and its mass is 0.44. By direction and band, the masses run from about 0.13 to 2.1 or more, so one mass stands for them only roughly.", "With so narrow a calculated gap, ε∞ and a light band's mass can be far off, and the polarons' values with them."]}, "run_times": {"this_property": ["r²SCAN DFPT Γ-point phonons, permittivity and Born charges with their ground state (8 atoms, 75 k-points, further k-points of its own for the field's response): 62 s on 4 vCPUs (Intel Xeon Platinum 8488C).", "r²SCAN single point with band energies, 5 runs (8 atoms, 4×4×4 k-mesh): from 7 s (bands at 11 k-points) to 19 s (bands at 91 k-points) on 4 vCPUs (AMD EPYC), summing to 54 s.", "Together these used 7.7 vCPU-minutes."]}}